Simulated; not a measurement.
{"material": "Hf0.5Zr0.5O2 with Si on 6.25% of the cation sites, as a (001) film at -3% biaxial strain", "series": ["Hf0.5Zr0.5O2 with 2 Si on cation sites, in a cell of 32 formula units, as a (001) film: the strain changes", "Fluorite oxides with 2 Si on cation sites, in a cell of 32 formula units, as a (001) film at -3% strain: the host changes", "Hf0.5Zr0.5O2 with 2 X on cation sites, in a cell of 32 formula units, as a (001) film at -3% strain: the element X changes"], "method": "Plane-wave PAW DFT in our DFT code, with static nuclei, in a neutral periodic cell of 32 formula units, Hf15Zr15Si2O64. Structures were searched with the learned potential PET-MAD, which also proposed the steps, and relaxed on r²SCAN+rVV10's forces at the k-point (¼, ¼, ¼). Values in r²SCAN, PBEsol and LDA are each relaxed again in that functional, on its own lattice, and HSE06's are single points on the r²SCAN+rVV10 structures. Energies, gaps and charges are taken on four k-points that include Γ, after a search for lower electronic states, which also tries spin in the main method, and in the others if the gap is narrow. A gap is between the last filled and the first empty level there, a defect's included. The smooth cutoff is centred at 570 eV, or 510 eV in HSE06. The film is a bulk cell with no surfaces, whose plane is held at this strain from the same composition's stress-free polar phase (positive is tensile). It can stretch and shear out of that plane. The polar phase's long axis is a, its polar and spacer layers alternate along b, and its polar axis is c. Space groups are those of the pure oxides. Each phase was tested for a plateau by relaxing its atoms further, towards 0.001 eV/Å, and then its cell if they moved, and any fall of over 0.5 meV per formula unit was kept. The cations are in one fixed quasi-random arrangement. Coordinations are Hoppe's effective ones, with their weighted bond lengths. The search for the tetragonal phase leans against forms in which Hf and Zr lose their eighth bond, and of two searches for a sevenfold phase, one that keeps it whole is preferred to one that half collapses. Each rival phase is clamped to the same plane, in the lowest of the orientations that fit it best. The polar phase has the film's named orientation, and is listed again in its own lowest one, which is the fair match for its rivals. Lattices are in the first one's axes. The orientations that are tried follow the pure phase's shape and symmetry, so with dopants or vacancies an untried one can lie lower. The other methods keep the main one's orientations, which needn't be their lowest, as the functionals differ in how far they favour a denser one. A phase that wasn't found may last in an orientation that fits less well. Two cells' levels are lined up by the mean electrostatic potential at their O atoms. There is no vibrational, surface or interface energy.", "known_errors": ["The checks against measurements give mean differences, for r²SCAN+rVV10 unless another method is named. Our marks were set beforehand. A value's is in brackets, and changes between compositions or stresses have to be within 50% of their size, with 80% going the right way.", "The polar phase's lattice constants, against measured ones of HfO2 with Ce, Y or Zr and of ZrO2: 0.6% off on 16 values (mark 1%). This met our marks.", "The HSE06 gap, against a film of Hf0.5Zr0.5O2: 6% too high on 1 value (mark 10%). This met our marks.", "The tetragonal phase's energy over the monoclinic's at 0 K, against the heats of that change in hot HfO2 and ZrO2: 28% too high on 2 values (mark 30%); the change is 98% off. This missed our marks.", "Whether the dopants with which one lab found a high remanent polarisation (Y, La, Sr, Ba, Nd, Sm and Er) favour polar over monoclinic HfO2, at 6.25%, more than those with a low one (Al, Ga, In, Mg, Co and Ni): 42 of 42 pairs go the right way. This met our marks. The order within either group wasn't tested.", "Which way HfO2's phases move with more Y, Sr, Ba, Mg or Ce, against experiment: 5 of 6 go the right way. This met our marks. The wrong one is Mg's.", "Other dopants weren't checked, nor the effects of vacancies or strain.", "VASP's r²SCAN+rVV10 differs by 6% on 23 energies (of 36 meV per formula unit on average).", "In undoped crystals, on 33 energies (of 47 meV per formula unit on average), the differences from the RPA are 6% for r²SCAN+rVV10, 33% for r²SCAN, 13% for PBEsol, 35% for LDA and 50% for HSE06.", "A doped cell's stress-free phases are searched twice, the second time harder. So a lower form may remain.", "Another quasi-random arrangement of the dopants changed 84 energies between phases by 24% on average, and 28 meV per formula unit at most."], "doubts": ["Some of these results are doubtful; see the notes after them."], "energy_over_the_polar_phase_meV_per_formula_unit": {"monoclinic (P2₁/c)": {"r²SCAN+rVV10": -29.0, "r²SCAN": -44.2, "PBEsol": -39.3, "LDA": -28.6, "HSE06": -60.4, "methods_agree_on_the_sign": "yes"}, "antipolar orthorhombic (Pbca)": {"r²SCAN+rVV10": -20.4, "r²SCAN": -9.7, "PBEsol": -21.8, "LDA": -32.9, "HSE06": -16.6, "methods_agree_on_the_sign": "yes"}, "tetragonal (P4₂/nmc)": {"r²SCAN+rVV10": -51.7, "r²SCAN": -51.3, "PBEsol": -48.2, "LDA": -55.3, "HSE06": -59.8, "methods_agree_on_the_sign": "yes"}}, "lowest_of_these": {"r²SCAN+rVV10": "tetragonal", "r²SCAN": "tetragonal", "PBEsol": "tetragonal", "LDA": "tetragonal", "HSE06": "monoclinic or tetragonal (within 2 meV)"}, "phases": {"polar orthorhombic (Pca2₁)": {"search": "PET-MAD relaxed 25 starts, of which 24 kept this phase, and r²SCAN+rVV10 refined 2.", "r²SCAN+rVV10": {"a_b_c_A": [5.135, 4.872, 5.146], "angles_deg": [91.4, 90.0, 90.0], "volume_per_cation_site_A3": 32.18, "by_element": {"Si": {"coordination": 4.6, "bond_A": 1.74, "bader_charge_e": 3.29}, "Hf": {"coordination": 6.7, "bond_A": 2.109, "bader_charge_e": 2.72}, "Zr": {"coordination": 6.6, "bond_A": 2.122, "bader_charge_e": 2.69}, "O": {"coordination": 3.1, "bond_A": 2.067, "bader_charge_e": -1.37}}, "mean_anion_shifts_from_fluorite_A": {"tetragonal_along_a": 0.339, "polar_along_c": 0.28, "antipolar_along_c": 0.353}, "mean_stress_in_the_plane_GPa": -11.0, "rms_shift_from_the_pure_phase_A": 0.18}, "r²SCAN": {"a_b_c_A": [5.16, 4.883, 5.157], "angles_deg": [91.4, 90.0, 90.0]}, "PBEsol": {"a_b_c_A": [5.124, 4.867, 5.142], "angles_deg": [91.4, 90.0, 90.0]}, "LDA": {"a_b_c_A": [5.07, 4.83, 5.104], "angles_deg": [91.4, 90.0, 90.0]}, "gap_eV": {"r²SCAN+rVV10": 4.43, "r²SCAN": 4.43, "PBEsol": 3.87, "LDA": 3.87, "HSE06": 5.6}}, "monoclinic (P2₁/c)": {"search": "PET-MAD relaxed 20 starts, of which 20 kept this phase, and r²SCAN+rVV10 refined 4.", "r²SCAN+rVV10": {"a_b_c_A": [5.135, 4.872, 5.44], "angles_deg": [90.5, 99.0, 90.0], "volume_per_cation_site_A3": 33.61, "by_element": {"Si": {"coordination": 4.8, "bond_A": 1.731, "bader_charge_e": 3.31}, "Hf": {"coordination": 6.4, "bond_A": 2.099, "bader_charge_e": 2.72}, "Zr": {"coordination": 6.3, "bond_A": 2.11, "bader_charge_e": 2.68}, "O": {"coordination": 3.0, "bond_A": 2.062, "bader_charge_e": -1.37}}, "mean_stress_in_the_plane_GPa": -8.1}, "r²SCAN": {"a_b_c_A": [5.16, 4.883, 5.459], "angles_deg": [90.5, 98.9, 90.0]}, "PBEsol": {"a_b_c_A": [5.124, 4.867, 5.434], "angles_deg": [90.4, 99.4, 90.0]}, "LDA": {"a_b_c_A": [5.07, 4.83, 5.387], "angles_deg": [90.4, 99.5, 90.0]}, "gap_eV": {"r²SCAN+rVV10": 4.62, "r²SCAN": 4.62, "PBEsol": 4.06, "LDA": 4.04, "HSE06": 5.78}, "last_filled_and_first_empty_levels'_shifts_from_the_polar_phase_eV": {"HSE06": [-0.17, 0.01]}}, "antipolar orthorhombic (Pbca)": {"search": "PET-MAD relaxed 18 starts, of which 18 kept this phase, and r²SCAN+rVV10 refined 1.", "r²SCAN+rVV10": {"a_b_c_A": [5.135, 4.872, 5.225], "angles_deg": [90.0, 90.3, 90.0], "volume_per_cation_site_A3": 32.68, "by_element": {"Si": {"coordination": 4.7, "bond_A": 1.758, "bader_charge_e": 3.28}, "Hf": {"coordination": 6.7, "bond_A": 2.127, "bader_charge_e": 2.73}, "Zr": {"coordination": 6.7, "bond_A": 2.139, "bader_charge_e": 2.69}, "O": {"coordination": 3.2, "bond_A": 2.088, "bader_charge_e": -1.37}}, "mean_stress_in_the_plane_GPa": -1.8}, "r²SCAN": {"a_b_c_A": [5.16, 4.883, 5.232], "angles_deg": [90.0, 90.3, 90.0]}, "PBEsol": {"a_b_c_A": [5.124, 4.867, 5.221], "angles_deg": [90.0, 90.2, 90.0]}, "LDA": {"a_b_c_A": [5.07, 4.83, 5.185], "angles_deg": [90.0, 90.2, 90.0]}, "gap_eV": {"r²SCAN+rVV10": 4.14, "r²SCAN": 4.15, "PBEsol": 3.6, "LDA": 3.59, "HSE06": 5.27}, "last_filled_and_first_empty_levels'_shifts_from_the_polar_phase_eV": {"HSE06": [0.04, -0.28]}}, "tetragonal (P4₂/nmc)": {"search": "PET-MAD relaxed 25 starts, of which 25 kept this phase, and r²SCAN+rVV10 refined 2.", "r²SCAN+rVV10": {"a_b_c_A": [5.135, 4.872, 5.265], "angles_deg": [86.3, 89.2, 90.0], "volume_per_cation_site_A3": 32.86, "by_element": {"Si": {"coordination": 4.0, "bond_A": 1.66, "bader_charge_e": 3.32}, "Hf": {"coordination": 6.2, "bond_A": 2.102, "bader_charge_e": 2.73}, "Zr": {"coordination": 6.6, "bond_A": 2.133, "bader_charge_e": 2.69}, "O": {"coordination": 3.0, "bond_A": 2.061, "bader_charge_e": -1.37}}, "mean_stress_in_the_plane_GPa": -6.1, "rms_shift_from_the_pure_phase_A": 0.3, "share_of_Hf_and_Zr_with_eight_bonds_of_those_that_vacancies_allow": 0.47}, "r²SCAN": {"a_b_c_A": [5.16, 4.883, 5.286], "angles_deg": [86.1, 88.9, 90.0]}, "PBEsol": {"a_b_c_A": [5.124, 4.867, 5.257], "angles_deg": [86.1, 89.2, 90.0]}, "LDA": {"a_b_c_A": [5.07, 4.83, 5.2], "angles_deg": [86.3, 89.4, 90.0]}, "gap_eV": {"r²SCAN+rVV10": 4.61, "r²SCAN": 4.61, "PBEsol": 4.07, "LDA": 4.06, "HSE06": 5.78}, "last_filled_and_first_empty_levels'_shifts_from_the_polar_phase_eV": {"HSE06": [-0.16, 0.02]}}, "best-oriented polar": {"search": "PET-MAD relaxed 2 starts, of which 0 kept this phase, and r²SCAN+rVV10 refined 1.", "not_found": "In r²SCAN+rVV10 it distorted past our own limits for counting it as that phase. It ended 0.26 Å rms from the pure polar phase, with 3 atoms over 0.7 Å from its sites, and 27% of the way to the Pbcn phase. That end lies at -24.0 meV per formula unit from the polar phase."}, "non-polar orthorhombic (Pbcn)": {"not_found": "It wasn't found without stress, so it wasn't tried as a film."}}, "r²SCAN+rVV10_structure_of_the_polar_phase": {"cell_A": [[10.271, 0.0, 0.0], [0.0, 9.744, 0.0], [0.003, -0.251, 10.289]], "fractional_positions": {"Si": "0.0244 0.9793 0.0455; 0.2237 0.4774 0.2986", "Hf": "0.0179 0.0116 0.4922; 0.9829 0.2389 0.7488; 0.0104 0.5084 0.5027; 0.9849 0.7293 0.2514; 0.2706 0.2315 0.5031; 0.2642 0.7376 0.4913; 0.4851 0.2490 0.2538; 0.4825 0.2437 0.7494; 0.5179 0.5160 0.9916; 0.5179 0.5090 0.4966; 0.4806 0.7343 0.2430; 0.7317 0.0166 0.7449; 0.7725 0.2394 0.9926; 0.7678 0.2380 0.4951; 0.7670 0.7503 0.0026", "Zr": "0.9888 0.2420 0.2433; 0.0216 0.5234 0.9958; 0.9839 0.7499 0.7470; 0.2378 0.0147 0.2451; 0.2286 0.0157 0.7550; 0.2606 0.2492 0.9968; 0.2325 0.5145 0.7422; 0.2658 0.7412 0.0005; 0.5151 0.0165 0.9974; 0.5174 0.0066 0.4959; 0.4801 0.7436 0.7441; 0.7339 0.0099 0.2414; 0.7324 0.5080 0.2441; 0.7345 0.5127 0.7496; 0.7650 0.7417 0.4985", "O": "0.1244 0.1387 0.1143; 0.1245 0.1509 0.3709; 0.1286 0.1473 0.6186; 0.1313 0.1732 0.8621; 0.0849 0.4256 0.2090; 0.1900 0.4110 0.4453; 0.0605 0.4179 0.6844; 0.1912 0.4299 0.9382; 0.1182 0.6690 0.1143; 0.1263 0.6259 0.3636; 0.1264 0.6531 0.6162; 0.1215 0.6596 0.8664; 0.0564 0.9172 0.1941; 0.1861 0.9107 0.4279; 0.0600 0.9218 0.6839; 0.1656 0.9346 0.9619; 0.3808 0.1206 0.1262; 0.3731 0.0975 0.3739; 0.3790 0.1002 0.6255; 0.3693 0.1070 0.8757; 0.3097 0.3565 0.2156; 0.4395 0.3302 0.4425; 0.3129 0.3367 0.6835; 0.4340 0.3409 0.9325; 0.3873 0.6149 0.1074; 0.3556 0.5833 0.3552; 0.3773 0.6026 0.6124; 0.3720 0.6042 0.8641; 0.3153 0.8409 0.1840; 0.4362 0.8253 0.4317; 0.3077 0.8376 0.6794; 0.4231 0.8495 0.9226; 0.6365 0.1503 0.1215; 0.6210 0.1470 0.3700; 0.6288 0.1519 0.6205; 0.6162 0.1512 0.8718; 0.5639 0.4137 0.1757; 0.6852 0.4099 0.4275; 0.5619 0.4175 0.6829; 0.6897 0.4144 0.9294; 0.6341 0.6489 0.1214; 0.6152 0.6443 0.3701; 0.6300 0.6472 0.6206; 0.6190 0.6553 0.8730; 0.5622 0.9108 0.1785; 0.6891 0.9149 0.4302; 0.5625 0.9151 0.6773; 0.6837 0.9172 0.9302; 0.8956 0.0865 0.1024; 0.8750 0.1001 0.3630; 0.8780 0.1001 0.6136; 0.8622 0.1168 0.8579; 0.8216 0.3300 0.1803; 0.9379 0.3331 0.4330; 0.8148 0.3409 0.6749; 0.9391 0.3452 0.9341; 0.8791 0.5957 0.1253; 0.8694 0.5984 0.3747; 0.8796 0.6053 0.6246; 0.8715 0.6196 0.8763; 0.8142 0.8297 0.1919; 0.9425 0.8291 0.4392; 0.8113 0.8388 0.6865; 0.9380 0.8620 0.9590"}}, "notes_on_the_results": {"doubts": ["The cell that is listed as the monoclinic phase is strongly distorted, and lies 37% of the way to the tetragonal phase.", "The cell that is listed as tetragonal is so only on average. It has distorted with the cell's own period, and only 47% of the Hf and Zr that could have eight bonds keep them. An undistorted tetragonal phase would lie higher."]}, "run_times": ["one phase's search with PET-MAD, and its r²SCAN+rVV10 relaxations in our DFT code, 5 runs (96 atoms): 204 to 823 s each on 4 vCPUs (AMD EPYC).", "one phase's search with PET-MAD, and its r²SCAN+rVV10 relaxations in our DFT code, 5 runs (96 atoms): 282 to 672 s each on 8 vCPUs (AMD EPYC).", "tighter r²SCAN+rVV10 relaxations of the phases in our DFT code, 5 runs (96 atoms): 91 to 140 s each on 8 vCPUs (Intel Xeon).", "one phase's r²SCAN+rVV10 relaxations in our DFT code as a clamped film, with starts and steps from PET-MAD, 5 runs (96 atoms): 220 to 807 s each on 8 vCPUs (Intel Xeon).", "r²SCAN+rVV10 single points in our DFT code, with a search for lower electronic states and Bader charges (96 atoms): 3,255 s on 8 vCPUs (AMD EPYC).", "the phases, bands and saddle relaxed again in r²SCAN, in our DFT code, with steps from PET-MAD (96 atoms): 4,301 s on 8 vCPUs (Intel Xeon).", "tighter r²SCAN relaxations of the phases in our DFT code (96 atoms): 421 s on 8 vCPUs (Intel Xeon).", "r²SCAN single points in our DFT code, with a search for lower electronic states (96 atoms): 892 s on 8 vCPUs (Intel Xeon).", "the phases, bands and saddle relaxed again in PBEsol, in our DFT code, with steps from PET-MAD (96 atoms): 1,877 s on 8 vCPUs (Intel Xeon).", "tighter PBEsol relaxations of the phases in our DFT code (96 atoms): 308 s on 8 vCPUs (Intel Xeon).", "PBEsol single points in our DFT code, with a search for lower electronic states (96 atoms): 703 s on 8 vCPUs (Intel Xeon).", "the phases, bands and saddle relaxed again in LDA, in our DFT code, with steps from PET-MAD (96 atoms): 3,090 s on 8 vCPUs (Intel Xeon).", "tighter LDA relaxations of the phases in our DFT code (96 atoms): 237 s on 8 vCPUs (Intel Xeon).", "LDA single points in our DFT code, with a search for lower electronic states (96 atoms): 296 s on 8 vCPUs (Intel Xeon).", "HSE06 single points in our DFT code, with a search for lower electronic states (96 atoms): 4,070 s on 16 vCPUs (Intel Xeon)."]}